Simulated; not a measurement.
{"formula": "Cr2Mn4Zn3C3", "space_group": "C2/c", "property": "electric field gradients and quadrupole couplings", "method": {"name": "r²SCAN", "program": "dft", "known_error": "In our tests on 74 crystals, none a known magnet or with a U, 83 quadrupole couplings lay typically 10% from the measured ones, but small ones can be far off, and in four salts with nearly degenerate d orbitals Fe's Mössbauer splittings were mostly 1.6 to 3 times too large."}, "notes": ["The gradients are for atoms at rest. Vzz is the tensor's principal value of largest size. A coupling is the size of eQVzz/h, for the isotope's tabulated quadrupole moment Q (Stone, IAEA, INDC(NDS)-0833, 2021). A site's number counts its element's sites in the structure's order.", "The gradients are those of the magnetic state, whose order, uneven filling of the orbitals or slight distortion can give a site a gradient or an asymmetry that the structure's symmetry forbids. Where it makes a site's atoms differ, the largest is given. An NQR line leaves out the hyperfine field of that order, which would split it.", "The remaining notes are on the crystal's structure and ground state.", "r²SCAN puts the magnetic metals Cr, Fe and Co too low in energy beside many of their compounds, so one that has been made can seem unstable, most of all where that element is among its competing phases.", "r²SCAN can give a metal moments that are too large, or that the real one lacks, and can choose the wrong order."], "values": {"sites": {"Cr": {"Vzz_1e21_V_per_m2": 2.27, "asymmetry": 0.67, "isotope": "53Cr", "quadrupole_coupling_size_MHz": 8.25, "highest_NQR_line_MHz": 4.42}, "Mn1": {"Vzz_1e21_V_per_m2": 1.07, "asymmetry": 0.74, "Vzz_axis": "at 77° to its shortest bond (to C)", "isotope": "55Mn", "quadrupole_coupling_size_MHz": 8.57, "highest_NQR_line_MHz": 2.37}, "Mn2": {"Vzz_1e21_V_per_m2": -1.17, "asymmetry": 0.55, "Vzz_axis": "towards a neighbouring C", "isotope": "55Mn", "quadrupole_coupling_size_MHz": 9.3, "highest_NQR_line_MHz": 2.65}, "Zn1": {"Vzz_1e21_V_per_m2": -6.11, "asymmetry": 0.44, "isotope": "67Zn", "quadrupole_coupling_size_MHz": 18.0, "highest_NQR_line_MHz": 5.22}, "Zn2": {"Vzz_1e21_V_per_m2": -6.25, "asymmetry": 0.51, "isotope": "67Zn", "quadrupole_coupling_size_MHz": 18.4, "highest_NQR_line_MHz": 5.29}, "C1": {"Vzz_1e21_V_per_m2": -0.54, "asymmetry": 0.29}, "C2": {"Vzz_1e21_V_per_m2": 0.58, "asymmetry": 0.44}}}, "structure": {"cell": {"a": 8.636, "b": 4.91, "c": 13.219, "beta": 102.49}, "sites": [["Cr", "8f", 0.055, 0.0834, 0.9151], ["Mn", "8f", 0.1124, 0.4188, 0.084], ["Mn", "8f", 0.2191, 0.4165, 0.4106], ["Zn", "4e", 0, 0.5694, 0.25], ["Zn", "8f", 0.1731, 0.0894, 0.2496], ["C", "4c", 0.25, 0.25, 0], ["C", "8f", 0.0838, 0.2485, 0.4997]], "relaxed_in": "r²SCAN", "starting_structure": "a calculated one from the Open Quantum Materials Database"}, "ground_state": {"method": "r²SCAN", "program": "dft", "energy_above_hull_meV_per_atom": 45, "magnetic_order": "antiferromagnetic"}, "notes_on_the_results": {"notes": ["By Löwdin's projections, Mn1's d orbitals hold 5.77 electrons, and dxy + dx²−y² − (dxz + dyz)/2 − dz² is +0.01, with z along the axis of Vzz; Mn2's d orbitals hold 5.73 electrons, and dxy + dx²−y² − (dxz + dyz)/2 − dz² is −0.06, with z along the axis of Vzz. These counts move charge from anions to cations, so they compare only between sites with like neighbours, and to about 0.03 electron. A positive imbalance makes Vzz more positive, but uneven p orbitals, which aren't counted, often outweigh it.", "At Cr, Zn1, Zn2, C1 and C2, a coarser mesh of k-points may change the gradient by up to a quarter, or by 0.04 × 10²¹ V/m² where it is small."]}, "run_times": {"this_property": ["r²SCAN single point with electric field gradients, 2 runs (24 atoms, spin-polarised): 5.8 min (363 k-points) and 13 min (735 k-points) on 16 vCPUs (Intel Xeon).", "r²SCAN single point (24 atoms, 363 k-points, spin-polarised): 5.8 min on 16 vCPUs (Intel Xeon).", "Together these used 6.7 vCPU-hours."]}}